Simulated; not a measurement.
{"formula": "Cs2RbIrCl6", "space_group": "Fm-3m", "property": "Mössbauer parameters", "of": {"nucleus": "193Ir"}, "method": {"name": "r²SCAN+rVV10", "program": "dft", "known_error": "In our tests its isomer shifts missed 7 measured ones by 0.12 mm/s on average, of a range of 2.5, but none was in an alloy."}, "notes": ["The parameters are for atoms at rest. They are calculated with harder PAW data than usual. Velocities are for the γ ray of 73 keV.", "The isomer shift is against Ir metal, from the density at the nucleus by a straight line that is fitted to the measured shifts of 7 sites. So few sites make the known error itself unsure, and five of them are complex ions, which we calculated in salts of our own choice.", "The values leave out spin–orbit coupling.", "The remaining notes are on the crystal's structure and ground state.", "In our tests on compounds of Rh, Ir, Pd, Pt or Au with oxygen or a halogen, the gap in r²SCAN+rVV10 was typically 30 to 50% narrower than HSE06's, which may itself be too wide.", "With spin–orbit coupling a gap in r²SCAN+rVV10 is usually too narrow, so it needn't be nearer the real one than the gap without."], "structure": {"cell": {"a": 10.725}, "sites": [["Cs", "8c", 0.25, 0.25, 0.25], ["Rb", "4a", 0, 0, 0], ["Ir", "4b", 0.5, 0.5, 0.5], ["Cl", "24e", 0.2812, 0, 0]], "relaxed_in": "r²SCAN+rVV10", "starting_structure": "a calculated one from the Alexandria database"}, "values": {"sites": {"Ir": {"isomer_shift_mm_per_s": -1.99, "quadrupole_splitting_mm_per_s": 0}}}, "ground_state": {"method": "r²SCAN+rVV10", "program": "dft", "energy_above_hull_meV_per_atom": 8, "magnetic_order": "none"}, "notes_on_the_results": {"notes": ["By Löwdin's projections, Ir's d orbitals hold 7.64 electrons. These counts move charge from anions to cations, so they compare only between sites with like neighbours, and to about 0.03 electron."]}, "run_times": {"this_property": ["r²SCAN+rVV10 single point with electric field gradients (10 atoms, 5×5×5 k-mesh, 800 eV cutoff): 33 s on 4 vCPUs (Intel Xeon).", "r²SCAN+rVV10 single point (10 atoms, 5×5×5 k-mesh): 13 s on 4 vCPUs (Intel Xeon).", "Together these used 3.1 vCPU-minutes."]}}